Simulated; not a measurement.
{"series": "Permittivity and gap: perovskite ATiO₃ with 1 Cd for A in 8 formula units, stress-free", "what_changes": "A", "about": "These values are gathered from the members' own records, and the series may have further members that aren't given here. A pair of members is compared in the methods that have both. The methods disagree on it if two put it in opposite orders, each by more than any stated margin, and it's otherwise too close to tell if one is within that margin. Signs are counted likewise. A percentage is null where the mean size is within the margin. Agreement between methods doesn't show that they're right.", "quantities": [{"quantity": "1000 over the mean static permittivity", "methods_and_checks": [{"for": ["Ba"], "about": "DFT in VASP at 0 K, in small ordered cells, from structures that the learned potential PET-MAD proposed. Each functional has its own relaxations. A ferroelectric cell's permittivity is that of one frozen domain. So a dopant or strain that makes it more polar can lower it here, and yet raise it at room temperature, by bringing the Curie point nearer. No such permittivity has a check against measurements. Of the checks against measurements that bear on such cells, r²SCAN+rVV10 passed 2 and missed 3, as the members' records say. It missed the check of changes with doping and alloying. A doped cell is one arrangement in one shape of cell, either of which can decide the sign of a change."}, {"for": ["Ca"], "about": "DFT in VASP at 0 K, in small ordered cells, from structures that the learned potential PET-MAD proposed. Each functional has its own relaxations. A ferroelectric cell's permittivity is that of one frozen domain. So a dopant or strain that makes it more polar can lower it here, and yet raise it at room temperature, by bringing the Curie point nearer. No such permittivity has a check against measurements. Of the checks against measurements that bear on such cells, r²SCAN+rVV10 passed 2 and missed 3, as the members' records say. It missed the check of changes with doping and alloying. A doped cell is one arrangement in one shape of cell, either of which can decide the sign of a change. Undoped CaTiO₃'s permittivity in r²SCAN+rVV10 is about 290 to 590 along its axes, against a measured 170 at room temperature (quoted by Železný and others)."}, {"for": ["Sr"], "about": "DFT in VASP at 0 K, in small ordered cells, from structures that the learned potential PET-MAD proposed. Each functional has its own relaxations. A ferroelectric cell's permittivity is that of one frozen domain. So a dopant or strain that makes it more polar can lower it here, and yet raise it at room temperature, by bringing the Curie point nearer. No such permittivity has a check against measurements. Of the checks against measurements that bear on such cells, r²SCAN+rVV10 passed 2 and missed 3, as the members' records say. It missed the check of changes with doping and alloying. A doped cell is one arrangement in one shape of cell, either of which can decide the sign of a change. Undoped SrTiO₃ is slightly ferroelectric here in r²SCAN+rVV10 and PBEsol, but not in the LDA, so a change that undoes this can raise its permittivity. The real crystal isn't polar even when cold, because of its ions' quantum motion, which is left out here."}]}, {"quantity": "the permittivity between fields of ±1 MV/cm along the most polarisable axis", "methods_and_checks": ["DFT in VASP at 0 K, in small ordered cells, from structures that the learned potential PET-MAD proposed. Each functional has its own relaxations. Of the checks against measurements that bear on such cells, r²SCAN+rVV10 passed none and missed 1, as the members' records say. A doped cell is one arrangement in one shape of cell, either of which can decide the sign of a change."], "agreement": {"margin": 5.2, "all methods": {"on_each_pair's_order": {"agree": 2, "disagree": 1}}, "LDA against r²SCAN+rVV10": {"on_each_pair's_order": {"agree": 2, "disagree": 0, "too_close_to_tell": 1}, "mean_difference": -36.0, "mean_absolute_difference_as_percent_of_the_mean_size": 18.8}}}, {"quantity": "the gap, in eV", "methods_and_checks": ["DFT in VASP at 0 K, in small ordered cells, from structures that the learned potential PET-MAD proposed. Each functional has its own relaxations, but for the hybrids and any G₀W₀, which are on the r²SCAN+rVV10 structures. Of the checks against measurements that bear on such cells, HSE06 passed 1 and missed none, as the members' records say. A doped cell is one arrangement in one shape of cell, either of which can decide the sign of a change."], "agreement": {"margin": 0.02, "all methods": {"on_each_pair's_order": {"agree": 2, "disagree": 0, "too_close_to_tell": 1}}, "LDA against r²SCAN+rVV10": {"on_each_pair's_order": {"agree": 3, "disagree": 0}, "mean_difference": -0.327, "mean_absolute_difference_as_percent_of_the_mean_size": 12.8}, "HSE06 against r²SCAN+rVV10": {"on_each_pair's_order": {"agree": 3, "disagree": 0}, "mean_difference": 1.14, "mean_absolute_difference_as_percent_of_the_mean_size": 44.8}, "dielectric-dependent hybrid against r²SCAN+rVV10": {"on_each_pair's_order": {"agree": 3, "disagree": 0}, "mean_difference": 1.06, "mean_absolute_difference_as_percent_of_the_mean_size": 41.5}}}]}